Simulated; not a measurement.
{"formula": "TmFe2Si2", "space_group": "I4/mmm", "property": "Bader charges", "method": {"name": "r²SCAN, with Bader's analysis of the density", "program": "our DFT code", "known_error": "In our tests on ten compounds of lanthanides with 4f in the core, our DFT code's charge on the lanthanide was 0.03 to 0.08 e higher than VASP's, and no other element's differed by more."}, "notes": ["A Bader charge is not an oxidation state: in a salt it's usually smaller, and in an alloy it also counts how the atoms share the space.", "Our own script averages the atoms' charges, and gives any maximum of the density on a bond between two like atoms of a non-metal or metalloid to those atoms.", "Electrons between the atoms, as in an electride, count as an atom's unless the density has a maximum there.", "The remaining notes are on the crystal's structure and ground state.", "Tm is calculated as trivalent, with its 4f electrons held in the core, so their moment and levels are left out. Its PAW file is pslibrary's, regenerated with an added f projector that was set by agreement with VASP.", "r²SCAN can give a metal moments that are too large, or that the real one lacks, and can choose the wrong order."], "values": {"mean_charges_e": {"Tm": 1.61, "Fe": 0.04, "Si": -0.84}, "mean_basin_volumes_Å3": {"Tm": 14.5, "Fe": 13.1, "Si": 17.6}}, "structure": {"cell": {"a": 3.817, "c": 10.414}, "sites": [["Tm", "2a", 0, 0, 0], ["Fe", "4d", 0, 0.5, 0.25], ["Si", "4e", 0, 0, 0.3871]], "relaxed_in": "r²SCAN", "starting_structure": "a calculated one from the Materials Project"}, "ground_state": {"method": "r²SCAN", "program": "our DFT code", "energy_above_hull_meV_per_atom": 0, "magnetic_order_without_4f_moments": "ferromagnetic"}, "run_times": {"this_property": ["Our DFT code, r²SCAN single point with Bader charges (5 atoms, 1,125 k-points, spin-polarised): 27 s on 4 vCPUs (AMD EPYC)."]}}